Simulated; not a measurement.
{"formula": "Ca5PtGe2", "space_group": "I4/mcm", "property": "orbital make-up of the electronic states", "method": {"name": "r²SCAN, with Löwdin's projections of the states", "program": "our DFT code", "known_error": "In our tests on 61 crystals, our DFT code and VASP agreed within 0.05 eV on a centre and 1 point on a share nine times in ten, but another choice of orbitals often changes a share by 10 to 60% of itself, and typically moves a centre by 0.1 eV, or by 0.3 for an early metal's d and 0.7 for a metal's p."}, "notes": ["Our DFT code projects the states on free atoms' orbitals, made orthogonal by Löwdin's method, and our own script averages over energy, so counts and shares are approximate.", "A shell's centre is the mean energy of the middle 80% of its filled states, over all its element's atoms, and its marks are the means around their 10% and 90% points. Its count includes its share of the bonds, so a formally empty shell has one too.", "Energies are from the Fermi level, and states are counted down to −12 eV, or −17 for Ge 4s and Ge 4p. A shell may have gaps between its marks, so its centre is a mean and needn't be a level. Weight in a distant band can pull a mark far out, and the centre too.", "Densities of states are of both spins, and are converged to about 5%, except beside narrow peaks and in dips. Those at the Fermi level are averaged over about 0.1 eV, so beside a steep edge they take in its tail.", "The rest of the states lies in shells that aren't named, such as most elements' outer s, or in no orbital, as between the atoms. Most metals' empty p shells aren't projected on, so their neighbours' counts and shares take in part of that weight.", "The empty d shell of Ca is projected on for the shares, and not for the counts.", "The d shell of Ca is wide enough to take in part of the neighbours' states, so its weight at the Fermi level can be too high.", "These states are calculated without spin–orbit coupling, which would split Pt 5d."], "values": {"filled_shells": {"Pt 5d": {"electrons_per_atom": 9.6, "centre_eV": -2.65, "lower_mark_eV": -2.9, "upper_mark_eV": -2.4}, "Ge 4s": {"electrons_per_atom": 1.7, "centre_eV": -8.03, "lower_mark_eV": -9.5, "upper_mark_eV": -4.7}, "Ge 4p": {"electrons_per_atom": 4.0, "centre_eV": -1.77, "lower_mark_eV": -3.9, "upper_mark_eV": -0.4}}, "states_at_the_fermi_level_per_eV_per_atom": 0.3, "mean_states_per_eV_per_atom_in_ranges_from_the_fermi_level": {"−1.5 to 0 eV": 0.55, "−0.3 to 0 eV": 0.41, "0 to 0.3 eV": 0.44, "0 to 1.5 eV": 0.56}, "shares_at_the_fermi_level_percent": {"Ca 3d": 50, "Ge 4p": 15, "Pt 5d": 2, "Ge 4s": 1, "the rest": 33}, "states_at_the_fermi_level_per_eV_per_atom_of_its_element": {"Ca 3d": 0.24, "Pt 5d": 0.037, "Ge 4s": 0.007, "Ge 4p": 0.18}}, "structure": {"cell": {"a": 7.595, "c": 14.722}, "sites": [["Ca", "4c", 0, 0, 0], ["Ca", "16l", 0.1767, 0.6767, 0.1448], ["Pt", "4a", 0, 0, 0.25], ["Ge", "8h", 0.382, 0.882, 0]], "relaxed_in": "r²SCAN", "starting_structure": "a calculated one from the Alexandria database"}, "ground_state": {"method": "r²SCAN", "program": "our DFT code", "energy_above_hull_meV_per_atom": 83, "magnetic_order": "none"}, "notes_on_the_results": {"notes": ["Within 1.5 eV of the Fermi level the density of states, per eV and atom and averaged over about 0.1 eV, is highest (0.82) at −1.00 eV. It stays above half of that from −1.43 to −0.18 eV. Within 1.5 eV of the Fermi level it is lowest (0.26) at −0.10 eV."]}, "run_times": {"this_property": ["Our DFT code, r²SCAN single point with density of states, 2 runs (16 atoms, 6×6×6 k-mesh, 10×10×10 k-mesh for the density of states): 39 to 44 s each on 16 vCPUs (AMD EPYC).", "Of these, the runs added for the analysis of the shells (methods run: r²SCAN) used 10 vCPU-minutes.", "Of these, the runs added for the analysis of the Fermi level (methods run: r²SCAN) used 12 vCPU-minutes.", "A calculation may also rest on runs that weren't added for it."]}}